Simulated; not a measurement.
{"formula": "Si2ON2", "space_group": "Cmc2_1", "property": "point defect", "of": {"defect": "N on O's site"}, "method": {"name": "HSE06 supercell at one k-point, with the atoms relaxed from where r²SCAN left them after a search in PBEsol, and corrected for its size, with r²SCAN's changes of energy in a larger supercell of 160 atoms", "program": "VASP 6.6.1, with our DFT code for the band gap and the permittivities, and pydefect 0.10.1 for the correction", "known_error": "This sort of defect wasn't checked systematically, but donors' levels deeper than 0.1 eV were 0.3 eV from measured ones on average, and anion vacancies' 0.5 eV; those tests had no larger supercell and no relaxation in the hybrid."}, "notes": ["Charges from +1 to −1 were calculated, in a supercell of 80 atoms whose images lie 10.5 Å apart. There, at one mean-value k-point, away from Γ, VASP relaxed ten defect structures with PBEsol, and then, with r²SCAN, the best at each charge that the defect held. A relaxation stops, often at its first step in the second functional, once it is predicted to gain under 4 meV more in the first or 8 meV in the second, and that gain is counted. One that runs out of steps may have up to 50 meV left. The size correction (after Kumagai and Oba) uses a static permittivity of 5.3 to 6.4 by axis.", "Only the nearest neighbours are listed, so longer bonds may be left out.", "The remaining notes are on the crystal's structure and ground state.", "The gap in r²SCAN is typically 20 to 30% too narrow, by our tests."], "caution": "Some of these results are doubtful; see the notes after them.", "structure": {"cell": {"a": 8.885, "b": 5.501, "c": 4.856}, "sites": [["Si", "8b", 0.1768, 0.1506, 0], ["O", "4a", 0, 0.2108, 0.0513], ["N", "8b", 0.2183, 0.1241, 0.6552]], "relaxed_in": "r²SCAN", "starting_structure": "a measured one from the Crystallography Open Database"}, "values": {"host_band_gap_eV": 6.59, "transition_levels": [{"charges": "0/-1", "above_valence_band_eV": 2.13, "below_conduction_band_eV": 4.46}], "capture_of_a_carrier": {"charge_before": 0, "captures": "electron", "zero_phonon_line_eV": 4.46, "relaxation_energy_eV": 1.09, "mean_phonon_energy_meV": 94, "huang_rhys_factor": 11.6, "classical_barrier_to_nonradiative_capture_eV": 2.6, "emission_peak_if_radiative_eV": 3.37, "emission_width_at_300_K_eV": 0.77}}, "ground_state": {"method": "r²SCAN", "program": "our DFT code", "energy_above_hull_meV_per_atom": 0, "magnetic_order": "none"}, "notes_on_the_results": {"notes": ["VASP then relaxed the perfect cell and three of the defect's structures in HSE06, on the same lattice. The perfect cell's atoms moved by up to 0.03 Å, which gained 0.02 eV, and the defect's structures were given the same moves beforehand. The valence-band top is the perfect cell's highest level, moved by r²SCAN's step from its k-point to the true top. The gap of 6.59 eV is HSE06's by our DFT code on r²SCAN's structure, less the 0.02 eV by which relaxing narrowed it at the cell's k-point.", "With r²SCAN, VASP also relaxed the states that are stable or nearly so in a larger supercell, of 160 atoms whose images lie 13.2 Å apart, and corrected them likewise. That changed their energies by −0.03 eV at +1, 0.00 eV at 0 and −0.03 eV at −1. HSE06 wasn't run in that cell, and its energies at those charges are given the same changes.", "As the Fermi level rises through the gap, the defect's charge goes from 0 to −1. (0/−1) lies 2.13 eV above the valence-band top and 4.46 eV below the conduction-band bottom. No positive state was found to be stable in the gap (though the crossing (+1/0) lies only 0.40 eV inside the valence band).", "Counting from the valence-band top, the study from r²SCAN's energies, in HSE06's gap of 6.61 eV on r²SCAN's structure, has (+1/0) at 0.17 eV; (0/−1) at 2.21 eV.", "At a charge of −1, it has 2 Si at 1.62 Å, where O had 2 Si at 1.62 Å. At a charge of 0, with one unpaired electron and 76% of the atoms' spin on one N, it has 2 Si at 1.69 Å, where O had 2 Si at 1.62 Å.", "The defect's own relaxation in HSE06 gained 0.06 eV at +1, 0.01 eV at 0 and 0.00 eV at −1.", "At a charge of 0 the defect can capture an electron from the conduction-band bottom, which frees 4.46 eV. The atoms then move, by 1.6 amu^½ Å in mass-weighted distance, and give 1.09 eV to phonons, so the emission peaks at 3.37 eV. Of that relaxation, 0.29 eV is the correction for the cell's size, mostly for the ions' polarisation beyond it. The motion and its forces are only those within the cell. By the forces that set off that motion, the phonons' mean energy is 94 meV, and so the Huang–Rhys factor is 12. That makes the band 0.75 eV wide at half its height in the cold, and 0.77 eV at 300 K. The two states' parabolas cross 2.6 eV up, which is the classical barrier to capture without light. Any error in HSE06's gap passes into these energies. Stiff modes rule the phonons' mean energy, so the Huang–Rhys factor is a lower bound. In our one test, HSE06 put the emission of C in GaN 0.6 eV too low.", "HSE06 often makes so wide a gap too narrow, by a few tenths of an eV or, in the widest, by over 2 eV, so levels may lie further from one edge or both than is given, and one just inside the true gap may be missed."]}, "run_times": {"this_property": ["Our DFT code, r²SCAN single point (10 atoms, 72 k-points): 4 s on 4 vCPUs (AMD EPYC).", "Our DFT code, HSE06 single point with band energies (10 atoms, 60 k-points, bands at 2 k-points): 28 s on 16 vCPUs (AMD EPYC).", "Our DFT code, r²SCAN single point with band energies (10 atoms, 180 k-points, bands at 4 k-points): 5 s on 4 vCPUs (AMD EPYC).", "Our DFT code, r²SCAN DFPT Γ-point phonons, permittivity and Born charges with their ground state (10 atoms, 72 k-points, further k-points of its own for the field's response): 14 s on 16 vCPUs (AMD EPYC).", "pydefect, finite-size charge corrections, 15 runs: 1 to 2 s each on 4 vCPUs, summing to 29 s.", "Its runs, timed or not, include those on the perfect crystal, and the semilocal search for the defect's structures."]}}